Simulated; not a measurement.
{"formula": "Co3Sn(PO4)4", "space_group": "Pm", "property": "refractive index and optical absorption", "method": {"name": "r²SCAN+U by independent particles, moved to HSE06's gap, without excitons, local fields, phonons or spin–orbit coupling", "program": "dft", "known_error": "We have no test on magnets, and in our tests on 54 other crystals with direct gaps over 1.2 eV, it missed the refractive index measured below the gap by 3% on average."}, "notes": ["The onsets share the error of HSE06's gap. In our tests on 44 magnetic insulators of 3d metals, HSE06 missed the measured gap, mostly an edge of absorption, by 0.7 eV on average, and was usually too wide.", "The remaining notes are on the crystal's structure and ground state.", "In our tests on oxides, the gap in r²SCAN with a U missed measured ones by 0.5 eV on average, and was about as often too wide as too narrow.", "r²SCAN+U can choose the wrong magnetic order, or give one to a crystal that really has none."], "caution": "Some of these results are doubtful; see the notes after them.", "values": {"refractive_index_at_long_wavelengths": 1.92, "electronic_permittivity": 3.68, "refractive_index_at_589_nm": 2.12, "refractive_index_at_589_nm_by_polarisation": {"along a": 2.0, "along b": 2.04, "perpendicular to the ab plane": 2.3}, "birefringence_at_long_wavelengths": 0.16, "birefringence_at_589_nm": 0.301, "abbe_number": null, "onset_of_direct_absorption_at_1_per_μm_eV": 1.74, "onset_above_band_gap_eV": 0.11, "onset_of_direct_absorption_at_10_per_μm_eV": 2.29, "direct_absorption_at_589_nm_per_μm": 0.35, "efficiency_of_an_ideal_solar_cell_0.5_μm_thick_by_direct_absorption_percent": 20.7}, "structure": {"cell": {"a": 4.814, "b": 5.828, "c": 9.818, "beta": 89.5}, "sites": [["Co", "1a", 0, 0, 0], ["Co", "1a", 0.3818, 0, 0.5077], ["Co", "1b", 0.5209, 0.5, 0.954], ["Sn", "1b", 0.8921, 0.5, 0.4477], ["P", "1a", 0.5509, 0, 0.8237], ["P", "1a", 0.8498, 0, 0.314], ["P", "1b", 0.0742, 0.5, 0.13], ["P", "1b", 0.3225, 0.5, 0.6404], ["O", "1a", 0.1538, 0, 0.3412], ["O", "1a", 0.2372, 0, 0.851], ["O", "1a", 0.6106, 0, 0.674], ["O", "1a", 0.7944, 0, 0.1606], ["O", "1b", 0.1414, 0.5, 0.2836], ["O", "1b", 0.2775, 0.5, 0.792], ["O", "1b", 0.6333, 0.5, 0.6083], ["O", "1b", 0.7617, 0.5, 0.1132], ["O", "2c", 0.222, 0.2944, 0.0595], ["O", "2c", 0.1712, 0.2975, 0.5654], ["O", "2c", 0.6951, 0.2069, 0.8984], ["O", "2c", 0.6945, 0.2075, 0.3834]], "relaxed_in": "r²SCAN+U (U = 2.3 eV on Co)", "starting_structure": "a calculated one from the Materials Project"}, "ground_state": {"method": "r²SCAN+U", "program": "dft", "energy_above_hull_meV_per_atom": 49, "magnetic_order": "antiferromagnetic", "kind_of_order_is_decided_in_this_method": false}, "notes_on_the_results": {"notes": ["Every transition is moved up by 0.94 eV, which makes the least direct gap 1.70 eV, as in HSE06. The band gap in HSE06 is 1.63 eV, and without phonons nothing is absorbed between the two.", "The transition across r²SCAN+U's least direct gap is forbidden or nearly so: its Kane energy 2|p|²/m is under 0.01 eV. No transition at that point up to 3.0 eV higher has a mean Kane energy of 1 eV.", "Some polarisation reaches 1 per μm at 1.72 eV, but from 1.96 to 2.14 eV none does, and only at 2.25 eV do they all. The first polarisation lies along c and the last along b, 90° apart. In between, the strongest absorption falls back to 0.04 per μm, at 2.01 eV.", "Up to 9 eV, the mean ε₂, smoothed by 0.1 eV, has 5 peaks, of which the lowest in energy and the most prominent are 0.42 at 1.8 eV, 1.2 at 2.3 eV, 2.0 at 3.0 eV and 1.2 at 6.5 eV.", "Light of 589 nm lies above the direct gap, so the index there is the real part of a complex one, which we haven't tested and which can change fast with the wavelength. The mean index rises by 0.0580 from 656 to 486 nm, for an Abbe number of 19.4, which doesn't count, since the crystal absorbs at or near those wavelengths.", "Sunlight (AM1.5G) offers 24.6 mA/cm² above the band gap of 1.63 eV, of which a film 500 nm thick on a mirror, with no reflection at its front, absorbs 17.0 by direct transitions. With only the radiative loss of a perfect absorber with that gap, a film's efficiency would be 20.7%. That is as uncertain as the absorption near the edge.", "The shift exceeds the gap that it corrects, so the strength of the absorption near the edge is uncertain. Where that absorption is strong, the index is uncertain too, even at long wavelengths. In a magnet one shift for all transitions is crude, and those within an ion's own shell, which colour many such crystals, are missing.", "A weaker band lies below the main absorption, and the onset at 1 per μm may be either's.", "The remaining notes are on the crystal's structure and ground state.", "Against the structure on which the magnetic orders were first compared, the lowest one's relaxation strains the crystal by up to 1.1% and shifts atoms by up to 0.08 Å."]}, "run_times": {"this_property": ["HSE06 single point with band energies (48 atoms, 18 k-points, bands at 6 k-points, spin-polarised): 94 s on 32 vCPUs (AMD EPYC).", "r²SCAN+U single point with independent-particle optics (48 atoms, 64 k-points, 16-point k-mesh for the optics, 337 bands, k·p interpolation between the k-points, spin-polarised): 2.2 min on 16 vCPUs (AMD EPYC).", "r²SCAN+U single point with independent-particle optics (48 atoms, 64 k-points, 1 k-point for the optics, 89 empty bands, spin-polarised): 3.2 min on 16 vCPUs (AMD EPYC).", "Together these used 2.3 vCPU-hours."]}}